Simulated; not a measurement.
{"formula": "Ta4Mn3Ru", "space_group": "Pmmm", "property": "relaxed structure and formation energy", "method": {"name": "r²SCAN", "program": "our DFT code", "known_error": "On alloys and other crystals with few anions or none in our tests, it missed measured formation enthalpies by 0.05 eV per atom and volumes by 1.5% on average. Its competing phases and elements may have used any of our builds. Put on one zero, their energies agreed within 0.13 meV per atom in nine of ten, but about one magnetic run in fifty ended in another state."}, "notes": ["A learned potential took the relaxation's first steps, and DFT finished it. No distortion of lower symmetry was looked for, except any that an order of spins or orbitals brings, so the crystal may be unstable against one.", "The values with spin–orbit coupling rest on a further run, with no atom moved. All the others leave it out. In our tests on six compounds, our DFT code and VASP differed by 0.01 eV per atom on average in the coupling's effect on the formation energy.", "The hull is built from a list of measured and predicted phases of these elements, in the same method. Most of those were relaxed by a learned potential and then loosely by DFT, which in a few left the potential's cell as it was.", "In our tests the cohesive energies of 22 transition metals missed by 0.4 eV per atom on average, and a compound carries its elements' errors in proportion.", "The states at the Fermi level are averaged over about 0.1 eV.", "A label such as Ta1 counts that element's sites, in the structure's order.", "The formation energy is relative to bcc Ta, antiferromagnetic δ-Mn (lower in r²SCAN than its usual form) and hcp Ru.", "Our list of phases has no other structure of this formula, so none was compared."], "structure": {"cell": {"a": 3.074, "b": 4.36, "c": 8.674}, "sites": [["Ta", "1a", 0, 0, 0], ["Ta", "1c", 0, 0, 0.5], ["Ta", "2r", 0, 0.5, 0.2406], ["Mn", "1f", 0.5, 0.5, 0], ["Mn", "2s", 0.5, 0, 0.25], ["Ru", "1h", 0.5, 0.5, 0.5]], "relaxed_in": "r²SCAN", "before_relaxation": {"source": "a calculated one from the Alexandria database", "space_group": "Pmmm", "cell": {"a": 3.094, "b": 4.388, "c": 8.712}, "sites": [["Ta", "1a", 0, 0, 0], ["Ta", "1c", 0, 0, 0.5], ["Ta", "2r", 0, 0.5, 0.2403], ["Mn", "1f", 0.5, 0.5, 0], ["Mn", "2s", 0.5, 0, 0.2499], ["Ru", "1h", 0.5, 0.5, 0.5]]}}, "values": {"formation_energy_eV_per_atom": -0.202, "energy_above_hull_meV_per_atom": 8, "cohesive_energy_eV_per_atom": 6.18, "band_gap_eV": 0.0, "states_at_fermi_level_per_eV_per_atom": 0.26, "unenhanced_sommerfeld_coefficient_mJ_per_K2_per_mol_of_atoms": 0.6, "density_g_per_cm3": 14.14, "volume_Å3_per_atom": 14.53, "magnetic_order": "none", "formation_energy_with_spin_orbit_eV_per_atom": -0.213, "band_gap_with_spin_orbit_eV": 0.0, "states_at_fermi_level_with_spin_orbit_per_eV_per_atom": 0.26, "dimensions_of_bonding": 3, "is_polar": false, "nearest_neighbours_Å": {"Ta–Mn": 2.59, "Ta–Ru": 2.67}, "neighbours": {"Ta1": "8 Mn (4 at 2.66 and 4 at 2.67 Å) and 6 Ta (4 at 3.02 and 2 at 3.07 Å)", "Ta2": "4 Mn at 2.66 Å, 4 Ru at 2.67 Å and 6 Ta (2 at 3.07 and 4 at 3.13 Å)", "Ta3": "6 Mn (2 at 2.59 and 4 at 2.67 Å), 2 Ru at 2.73 Å and 6 Ta (2 at 3.02, 2 at 3.07 and 2 at 3.13 Å)", "Mn1": "8 Ta (4 at 2.59 and 4 at 2.67 Å) and 6 Mn (2 at 3.07 and 4 at 3.08 Å)", "Mn2": "8 Ta (4 at 2.66 and 4 at 2.67 Å), 4 Mn (2 at 3.07 and 2 at 3.08 Å) and 2 Ru at 3.07 Å", "Ru": "8 Ta (4 at 2.67 and 4 at 2.73 Å), 2 Ru at 3.07 Å and 4 Mn at 3.07 Å"}, "lowest_mixture_of_other_formulas": [{"formula": "Ta6Mn5Ru", "space_group": "Immm", "share_of_atoms": 0.868, "formation_energy_eV_per_atom": -0.184, "structure_is_from": "Alexandria"}, {"formula": "Ta2MnRu3", "space_group": "P4/mmm", "share_of_atoms": 0.079, "formation_energy_eV_per_atom": -0.429, "structure_is_from": "Alexandria"}, {"formula": "Ta3Ru", "space_group": "P4/mmm", "share_of_atoms": 0.053, "formation_energy_eV_per_atom": -0.313, "structure_is_from": "Alexandria"}], "energy_above_that_mixture_meV_per_atom": 8}, "notes_on_the_results": {"notes": ["No lower state came from starting with parallel or opposed spins."]}, "run_times": {"relaxation_and_ground_state": ["The learned potential PET-OMat, first guess at the structure, which DFT may not use (8 atoms): 10 s on 4 vCPUs (AMD EPYC).", "Our DFT code, r²SCAN single point, 12 runs: from 10 s (8 atoms, 288 k-points, light settings) to 58 s (16 atoms, 128 k-points, spin-polarised, light settings) on 4 vCPUs (AMD EPYC), summing to 4.9 min.", "Our DFT code, r²SCAN single point, 8 runs (16 atoms, spin-polarised, light settings): from 13 s (112 k-points) to 20 s (144 k-points) on 16 vCPUs (AMD EPYC), summing to 2.2 min.", "Our DFT code, r²SCAN relaxation, 4 runs (8 atoms): from 7 s (704 k-points, 4 steps) to 17 s (288 k-points, spin-polarised, 7 steps) on 16 vCPUs (AMD EPYC), summing to 49 s.", "Our DFT code, r²SCAN single point, 3 runs (8 atoms, spin-polarised, light settings): from 46 s to 57 s (both of those: 240 k-points) on 4 vCPUs (AMD EPYC), summing to 2.5 min.", "Our DFT code, r²SCAN single point with band energies (8 atoms, 420 k-points, bands at 336 k-points): 12 s on 16 vCPUs (AMD EPYC).", "Our DFT code, r²SCAN single point with density of states (8 atoms, 216 k-points, 1,728-point k-mesh for the density of states): 9 s on 16 vCPUs (AMD EPYC).", "Our DFT code, r²SCAN+SOC single point with density of states (8 atoms, 216 k-points, 1,728-point k-mesh for the density of states): 27 s on 16 vCPUs (AMD EPYC).", "Together these used 91 vCPU-minutes."]}}